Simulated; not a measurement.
{"series": "Capture at the levels of Ta_Hf in Hf₀.₅Zr₀.₅O₂ in hafnia's polar orthorhombic form, with Hf and Zr in alternate (001) planes", "what_changes": "the charge", "about": "These values are gathered from the members' own records, and the series may have further members that aren't given here. A pair of members is compared in the methods that have both. The methods disagree on it if two put it in opposite orders, each by more than any stated margin, and it's otherwise too close to tell if one is within that margin. Signs are counted likewise. A percentage is null where the mean size is within the margin. Agreement between methods doesn't show that they're right.", "quantities": [{"quantity": "the level above the valence band, in eV", "methods_and_checks": ["DFT, in supercells of 120 to 224 sites, with the screened hybrid HSE06, r²SCAN with 1/ε∞ of exact exchange (DD-r²SCAN), the middle-range hybrid HISS and plain r²SCAN. Each has its own band edges and its own curves, along the line between the two charges' minima. A small v is a vacancy. HSE06's levels passed their lab check, missing 55 measured ones, mostly in Si, Ge and GaN, by 0.13 eV on average (10% of the gap), while HISS's and r²SCAN's failed it. HSE06's differences within a host missed by 0.14 eV, nearly their own mean size, its only three in oxides were about 0.4 eV too shallow, and no gate oxide or silicon nitride was checked."], "members": [{"member": "(+1/0)", "HSE06": 4.66, "DD-r²SCAN": 4.99, "HISS": 5.17, "r²SCAN": 3.94}, {"member": "(0/-1)", "HSE06": 5.09, "DD-r²SCAN": 5.42, "HISS": 5.75, "r²SCAN": 4.22}, {"member": "(-1/-2)", "note": "-2 is never the stable charge. Its own record has further notes.", "HSE06": 5.24, "DD-r²SCAN": 5.75, "HISS": 6.14, "r²SCAN": 4.44}, {"member": "(-2/-3)", "note": "-2 is never the stable charge. Its own record has further notes.", "HSE06": 5.07, "DD-r²SCAN": 5.54, "HISS": 5.87, "r²SCAN": 4.26}, {"member": "(-3/-4)", "note": "Its own record has further notes. It's outside the gap in r²SCAN.", "HSE06": 5.44, "DD-r²SCAN": 5.81, "HISS": 6.16, "r²SCAN": 4.63}], "agreement": {"margin": 0.03, "all methods": {"on_each_member's_sign": {"agree": 5, "disagree": 0}, "on_each_pair's_order": {"agree": 8, "disagree": 0}}, "DD-r²SCAN against HSE06": {"on_each_member's_sign": {"agree": 5, "disagree": 0}, "on_each_pair's_order": {"agree": 9, "disagree": 0}, "mean_difference": 0.402, "mean_absolute_difference_as_percent_of_the_mean_size": 7.9, "mean_absolute_difference_in_changes_between_members_as_percent_of_their_mean_size": 28.9}, "HISS against HSE06": {"on_each_member's_sign": {"agree": 5, "disagree": 0}, "on_each_pair's_order": {"agree": 8, "disagree": 0}, "mean_difference": 0.718, "mean_absolute_difference_as_percent_of_the_mean_size": 14.1, "mean_absolute_difference_in_changes_between_members_as_percent_of_their_mean_size": 53.2}, "r²SCAN against HSE06": {"on_each_member's_sign": {"agree": 5, "disagree": 0}, "on_each_pair's_order": {"agree": 9, "disagree": 0}, "mean_difference": -0.802, "mean_absolute_difference_as_percent_of_the_mean_size": 15.7, "mean_absolute_difference_in_changes_between_members_as_percent_of_their_mean_size": 17.9}}}, {"quantity": "the mean of the two charges' relaxation energies, in eV", "methods_and_checks": ["DFT, in supercells of 120 to 224 sites, with the screened hybrid HSE06, r²SCAN with 1/ε∞ of exact exchange (DD-r²SCAN), the middle-range hybrid HISS and plain r²SCAN. Each has its own band edges and its own curves, along the line between the two charges' minima. A small v is a vacancy. These missed their lab check: 20 in HSE06, mostly in GaN, were too large by 0.17 eV on average (53% of their mean), as an offset and not a factor, though changes within a host were good to 28%."], "members": [{"member": "(+1/0)", "note": "r²SCAN's rests on an extended curve.", "HSE06": 0.89, "DD-r²SCAN": 0.94, "HISS": 1.01, "r²SCAN": 0.74}, {"member": "(0/-1)", "note": "r²SCAN's rests on an extended curve.", "HSE06": 0.78, "DD-r²SCAN": 0.84, "HISS": 0.91, "r²SCAN": 0.64}, {"member": "(-1/-2)", "note": "-2 is never the stable charge. Its own record has further notes. HSE06's, DD-r²SCAN's, HISS's and r²SCAN's rest on an extended curve."}, {"member": "(-2/-3)", "note": "-2 is never the stable charge. Its own record has further notes.", "HSE06": 1.13, "DD-r²SCAN": 1.17, "HISS": 1.28, "r²SCAN": 0.98}, {"member": "(-3/-4)", "note": "Its own record has further notes. HSE06's, DD-r²SCAN's and r²SCAN's rest on an extended curve.", "HSE06": 0.99, "DD-r²SCAN": 1.05, "HISS": 1.06, "r²SCAN": 0.92}]}, {"quantity": "the classical barrier to capturing an electron, in eV, where the level is in the gap and the curves give one under 2.5", "methods_and_checks": ["DFT, in supercells of 120 to 224 sites, with the screened hybrid HSE06, r²SCAN with 1/ε∞ of exact exchange (DD-r²SCAN), the middle-range hybrid HISS and plain r²SCAN. Each has its own band edges and its own curves, along the line between the two charges' minima. A small v is a vacancy. These missed their lab check: half of 16 in HSE06 were 0.12 to 2.3 eV where the measured activation energy is under 0.09, so a high one doesn't show that the real capture is slow."], "members": [{"member": "(+1/0)", "note": "HSE06's, DD-r²SCAN's and r²SCAN's rest on an extended curve.", "HSE06": 0.01, "DD-r²SCAN": 0.05, "HISS": 0.04, "r²SCAN": 0.01}, {"member": "(0/-1)", "note": "DD-r²SCAN's and r²SCAN's rest on an extended curve.", "HSE06": 0.01, "DD-r²SCAN": 0.01, "HISS": 0.01, "r²SCAN": 0.05}, {"member": "(-1/-2)", "note": "-2 is never the stable charge. Its own record has further notes. HSE06's is 0.3 to 0.5, by where the extension begins. r²SCAN's rests on an extended curve."}, {"member": "(-2/-3)", "note": "-2 is never the stable charge. Its own record has further notes. HSE06's rests on an extended curve.", "DD-r²SCAN": 0.08}, {"member": "(-3/-4)", "note": "Its own record has further notes. DD-r²SCAN's and HISS's rest on an extended curve.", "DD-r²SCAN": 0.06}]}]}